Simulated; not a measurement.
{"formula": "C6H8Cl2CuN4", "space_group": "P-1", "property": "Bader charges", "method": {"name": "r²SCAN+rVV10, with Bader's analysis of the density", "program": "our DFT code", "known_error": "In our tests on over 100 crystals, our DFT code's and VASP's mean charges of an element differed by 0.01 e in the median, and by about 0.3 e at most, in perchlorates, where our DFT code's match a calculation with all the electrons."}, "notes": ["Sites are numbered by element in the order of the structure's list, and are given only where an element's atoms differ by 0.05 e or more.", "A Bader charge is not an oxidation state: in a salt it's usually smaller, and in an alloy it also counts how the atoms share the space.", "Our own script averages the atoms' charges, and gives any maximum of the density on a bond between two like atoms of a non-metal or metalloid to those atoms.", "The remaining notes are on the crystal's structure and ground state.", "r²SCAN binds monovalent Cu in halides too weakly against divalent Cu and the metal, by 0.3 to 0.5 eV for each Cu atom in our tests against measurement. So it makes the real CuCl, CuBr and CuI unstable, and halides with less Cu too stable.", "Without a U, the gap in r²SCAN+rVV10 of a compound with moments on an open d shell can be several times too narrow.", "r²SCAN+rVV10 can choose the wrong magnetic order, or give one to a crystal that really has none."], "caution": "The crystal's structure or ground state is in some doubt; see the notes after the results.", "structure": {"cell": {"a": 3.705, "b": 8.806, "c": 13.63, "alpha": 86.62, "beta": 87.07, "gamma": 78.5}, "sites": [["Cu", "2i", -0.0003, 0.4986, 0.2502], ["C", "2i", 0.0313, 0.1672, 0.2009], ["C", "2i", 0.1098, 0.169, 0.5478], ["C", "2i", 0.1202, 0.0723, 0.1211], ["C", "2i", 0.2374, 0.1666, 0.0463], ["C", "2i", 0.2933, 0.1717, 0.6991], ["C", "2i", 0.31, 0.0766, 0.6197], ["N", "2i", 0.0103, 0.6911, 0.4156], ["N", "2i", 0.0905, 0.3096, 0.1765], ["N", "2i", 0.0964, 0.3123, 0.6767], ["N", "2i", 0.2151, 0.3064, 0.0822], ["H", "2i", 0.0393, 0.148, 0.4748], ["H", "2i", 0.0751, 0.8581, 0.7264], ["H", "2i", 0.1021, 0.9519, 0.1186], ["H", "2i", 0.1862, 0.5982, 0.4453], ["H", "2i", 0.294, 0.4024, 0.0502], ["H", "2i", 0.3335, 0.1465, 0.9715], ["H", "2i", 0.4163, 0.1481, 0.7697], ["H", "2i", 0.4476, 0.957, 0.6155], ["Cl", "2i", 0.3597, 0.6167, 0.1333], ["Cl", "2i", 0.3851, 0.6088, 0.6329]], "relaxed_in": "r²SCAN+rVV10", "starting_structure": "a measured one from the Crystallography Open Database"}, "values": {"mean_charges_e": {"Cu": 1.09, "C": 0.3, "N": -0.81, "H": 0.21, "Cl": -0.66}, "charges_of_unlike_sites_e": {"C1": 0.48, "C2": 0.44, "C3": -0.03, "C4": 0.44, "C5": 0.49, "C6": -0.02, "N1": -0.85, "N2": -0.78, "N3": -0.77, "N4": -0.85, "H1": 0.13, "H2": 0.12, "H3": 0.09, "H4": 0.51, "H5": 0.51, "H6": 0.13, "H7": 0.12, "H8": 0.09}, "mean_basin_volumes_Å3": {"Cu": 10.7, "C": 10.5, "N": 11.5, "H": 5.0, "Cl": 28.8}}, "ground_state": {"method": "r²SCAN+rVV10", "program": "our DFT code", "energy_above_hull_meV_per_atom": 262, "magnetic_order": "ferromagnetic", "kind_of_order_is_decided_in_this_method": false}, "notes_on_the_results": {"notes": ["The remaining notes are on the crystal's structure and ground state.", "The magnetic order is undecided, since the lowest states are too close to rank with confidence.", "The gap depends on the order: in r²SCAN+rVV10 and on the same k-points, another state, with opposed spins and no net moment, has a gap that is 0.17 eV wider."]}, "run_times": {"this_property": ["Our DFT code, r²SCAN+rVV10 single point with Bader charges (42 atoms, 120 k-points, spin-polarised): 78 s on 16 vCPUs (AMD EPYC)."]}}